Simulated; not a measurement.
{"formula": "CH4ON2", "space_group": "P-42_1m", "property": "effective masses", "method": {"name": "r²SCAN+rVV10 without spin–orbit coupling or phonons, as the bare bands' conductivity masses, averaged over each edge's carriers at 300 K", "program": "The DFT code and BoltzTraP2 26.3.1"}, "notes": ["A carrier's mass is the harmonic mean over directions.", "The distance to the next band is the least at one k-point, among the states within 0.1 eV of the edge.", "The remaining notes are on the crystal's structure and ground state.", "In a crystal of molecules, the gap in r²SCAN+rVV10 was typically 35 to 45% narrower than by G₀W₀ in our tests."], "caution": "Some of these results are doubtful; see the notes after them.", "structure": {"cell": {"a": 5.465, "c": 4.654}, "sites": [["C", "2c", 0, 0.5, 0.1782], ["H", "4e", 0.1471, 0.6471, 0.5449], ["H", "4e", 0.2629, 0.7629, 0.2211], ["O", "2c", 0, 0.5, 0.9065], ["N", "4e", 0.1485, 0.6485, 0.3275]], "relaxed_in": "r²SCAN+rVV10", "starting_structure": "a measured one from the Crystallography Open Database"}, "values": {"electron_mass_mₑ": 0.77, "electron_masses_by_direction_mₑ": {"in the ab plane": 0.82, "along c": 0.7}, "electron_density_of_states_mass_mₑ": 0.76, "effective_density_of_conduction_states_at_300_K_per_cm3": 1.7e+19, "conduction_bottom_at": "Γ", "distance_to_the_next_conduction_band_eV": 0.85, "hole_mass_mₑ": 5.0, "hole_masses_by_direction_mₑ": {"in the ab plane": 4.9, "along c": 5.2}, "hole_density_of_states_mass_mₑ": 4.9, "effective_density_of_valence_states_at_300_K_per_cm3": 2.8e+20, "valence_top_at": "Γ", "distance_to_the_next_valence_band_eV": 0.52}, "ground_state": {"method": "r²SCAN+rVV10", "program": "dft", "energy_above_hull_meV_per_atom": 2, "magnetic_order": "none"}, "notes_on_the_results": {"notes": ["The remaining notes are on the crystal's structure and ground state.", "Learned potentials relaxed some other structures of this formula and put them higher, and DFT didn't calculate them, so one may still be lower."], "on_the_method": {"known_error": "We have no test on crystals of molecules or on bands as narrow as its holes', whose masses depend strongly on the functional, and whose real carriers often hop as small polarons."}}, "run_times": {"this_property": ["r²SCAN+rVV10 single point with band energies (16 atoms, 72 k-points, bands at 48 k-points): 6 s on 4 vCPUs (AMD EPYC).", "r²SCAN+rVV10 single point with band energies, 4 runs (16 atoms, 72 k-points): from 5 s (bands at 166 k-points) to 10 s (bands at 320 k-points) on 16 vCPUs (AMD EPYC), summing to 30 s.", "BoltzTraP2, band interpolation and Boltzmann transport (16 atoms, 3 bands, 376 irreducible k-points): 4 s on 4 vCPUs (AMD EPYC).", "Together these used 8.7 vCPU-minutes."]}}